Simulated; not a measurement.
{"formula": "MgSO3", "space_group": "R-3", "property": "Bader charges", "method": {"name": "r²SCAN, with Bader's analysis of the density", "program": "our DFT code", "known_error": "In our tests on over 100 crystals, our DFT code's and VASP's mean charges of an element differed by 0.01 e in the median, and by about 0.3 e at most, in perchlorates, where our DFT code's match a calculation with all the electrons."}, "notes": ["A Bader charge is not an oxidation state: in a salt it's usually smaller, and in an alloy it also counts how the atoms share the space.", "Our own script averages the atoms' charges, and gives any maximum of the density on a bond between two like atoms of a non-metal or metalloid to those atoms.", "The remaining notes are on the crystal's structure and ground state.", "The gap in r²SCAN is typically 20 to 30% too narrow, by our tests."], "caution": "The crystal's structure or ground state is in some doubt; see the notes after the results.", "structure": {"cell": {"a": 12.589, "c": 7.743}, "sites": [["Mg", "18f", 0.0439, 0.2721, 0.0852], ["S", "18f", 0.0129, 0.1687, 0.6961], ["O", "18f", 0.0163, 0.7341, 0.3721], ["O", "18f", 0.0402, 0.8551, 0.1191], ["O", "18f", 0.0891, 0.8469, 0.7259]], "relaxed_in": "r²SCAN", "starting_structure": "a calculated one from the Materials Project"}, "values": {"mean_charges_e": {"Mg": 1.78, "S": 2.63, "O": -1.47}, "mean_basin_volumes_Å3": {"Mg": 4.9, "S": 11.7, "O": 14.1}}, "ground_state": {"method": "r²SCAN", "program": "our DFT code", "energy_above_hull_meV_per_atom": 76, "magnetic_order": "none"}, "notes_on_the_results": {"notes": ["The remaining notes are on the crystal's structure and ground state.", "Learned potentials relaxed some other structures of this formula and put them higher, and DFT didn't calculate them, so one may still be lower."]}, "run_times": {"this_property": ["Our DFT code, r²SCAN single point with Bader charges (30 atoms, 5×5×5 k-mesh): 17 s on 16 vCPUs (AMD EPYC)."]}}